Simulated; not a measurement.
{"formula": "C16H12CoO6", "space_group": "P2_1/c", "property": "band gap", "method": {"name": "HSE06, without phonons or spin–orbit coupling", "program": "dft", "known_error": "In our tests on 44 magnetic insulators of 3d metals, HSE06 missed the measured gap, mostly an edge of absorption, by 0.7 eV on average, and was usually too wide."}, "notes": ["Excitations within a partly filled d shell can absorb light far below this gap.", "Coordinates of k are in the reciprocal axes of the conventional cell.", "The remaining notes are on the crystal's structure and ground state.", "r²SCAN+rVV10 can choose the wrong magnetic order, or give one to a crystal that really has none."], "values": {"band_gap_eV": 3.18, "gap_type": "indirect", "valence_top_at": "Γ", "conduction_bottom_at": "zone-boundary point k = (0, 0.5, 0)", "least_direct_gap_eV": 3.26, "least_direct_gap_at": "Γ"}, "structure": {"cell": {"a": 11.844, "b": 6.478, "c": 8.604, "beta": 95.05}, "sites": [["Co", "2a", 0, 0, 0], ["H", "4e", 0.0817, 0.0641, 0.4666], ["H", "4e", 0.1815, 0.1552, 0.6188], ["H", "4e", 0.229, 0.0563, 0.4407], ["H", "4e", 0.3124, 0.6063, 0.7263], ["H", "4e", 0.3569, 0.2356, 0.0452], ["H", "4e", 0.4997, 0.6945, 0.8476], ["C", "4e", 0.1137, 0.7166, 0.2508], ["C", "4e", 0.1625, 0.1413, 0.493], ["C", "4e", 0.2267, 0.6419, 0.3215], ["C", "4e", 0.2421, 0.0395, 0.9103], ["C", "4e", 0.3229, 0.7577, 0.2993], ["C", "4e", 0.3488, 0.096, 0.9766], ["C", "4e", 0.4293, 0.7055, 0.3677], ["C", "4e", 0.4442, 0.5281, 0.4603], ["O", "4e", 0.0239, 0.6738, 0.3119], ["O", "4e", 0.1168, 0.6744, 0.6293], ["O", "4e", 0.1485, 0.1577, 0.9243]], "relaxed_in": "r²SCAN+rVV10", "starting_structure": "a measured one from the Crystallography Open Database"}, "ground_state": {"method": "r²SCAN+rVV10", "program": "dft", "energy_above_hull_meV_per_atom": 219, "band_gap_eV": 1.39, "magnetic_order": "antiferromagnetic", "kind_of_order_is_decided_in_this_method": false}, "run_times": {"this_property": ["HSE06 single point with band energies (70 atoms, 12 k-points, bands at 7 k-points, spin-polarised): 2.7 min on 32 vCPUs (AMD EPYC)."]}}